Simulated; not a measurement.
{"formula": "RbAs4O6I", "space_group": "P6/mmm", "property": "spin–orbit splittings at the band edges", "method": {"name": "r²SCAN with spin–orbit coupling", "program": "dft", "known_error": "In our tests on 11 semiconductors with no atom heavier than tellurium, r²SCAN's split-off energies were typically 5% under the measured ones (in Carrier and Wei, arXiv:cond-mat/0403409), while its gaps are usually too narrow, and its spin splittings have had only one test against measurement (Sakano et al., arXiv:1205.3005)."}, "notes": ["The bands, and so the gap, were made self-consistent with spin–orbit coupling, with no atom moved.", "The crystal has an inversion, which with time reversal keeps every level twofold, so no band's spins are split.", "The remaining notes are on the crystal's structure and ground state.", "The gap in r²SCAN+rVV10 is typically 20 to 30% too narrow, by our tests."], "structure": {"cell": {"a": 5.289, "c": 9.19}, "sites": [["Rb", "1a", 0, 0, 0], ["As", "4h", "1/3", "2/3", 0.2884], ["O", "6i", 0.5, 0, 0.1826], ["I", "1b", 0, 0, 0.5]], "relaxed_in": "r²SCAN+rVV10", "starting_structure": "a calculated one, made by putting other elements into a structure from the Materials Project or the Crystallography Open Database and relaxing it with the learned potential PET-OMat"}, "values": {"r²SCAN_gap_without_the_coupling_eV": 3.04, "r²SCAN_gap_with_the_coupling_eV": 2.99, "valence_top_at": "L", "conduction_bottom_at": "Γ", "valence_spin_splitting_meV": 0, "valence_spin_splitting_coefficient_α_eV_Å": 0, "conduction_spin_splitting_meV": 0, "conduction_spin_splitting_coefficient_α_eV_Å": 0}, "ground_state": {"method": "r²SCAN+rVV10", "program": "dft", "energy_above_hull_meV_per_atom": 0, "magnetic_order": "none"}, "notes_on_the_results": {"notes": ["Without the coupling, the conduction edge at Γ has three levels within 74 meV. With it, the second pair of levels there lies 40 meV higher than the first, and the third 114 meV higher. The closest fit to one threefold level has a split-off energy of 61 meV. That doesn't count as a value, since the fit misses one of the levels by 28 meV.", "Without the coupling, the valence edge isn't a threefold level that lies clear of the other bands, so it gets no split-off energy."]}, "run_times": {"this_property": ["r²SCAN single point, 2 runs (12 atoms): 11 s (75 k-points) and 13 s (196 k-points) on 4 vCPUs (Intel Xeon).", "r²SCAN single point with band energies, 3 runs (12 atoms, 75 k-points): from 10 s (bands at 9 k-points) to 15 s (bands at 49 k-points) on 4 vCPUs (Intel Xeon), summing to 36 s.", "r²SCAN+SOC single point with band energies (12 atoms, 75 k-points, with a search for the band edges over many further k-points): 6 s on 16 vCPUs (AMD EPYC).", "Together these used 5.6 vCPU-minutes."]}}